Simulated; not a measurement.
{"formula": "NpF4", "space_group": "C2/c", "property": "effective masses", "method": {"name": "r²SCAN without spin–orbit coupling or phonons, as the bare bands' conductivity masses, averaged over each edge's carriers at 300 K", "program": "The DFT code and BoltzTraP2 26.3.1"}, "notes": ["A carrier's mass is the harmonic mean over directions.", "The distance to the next band is the least at one k-point, among the states within 0.1 eV of the edge.", "The moments are held in their order, which a real crystal may have lost at 300 K. Another order, even of nearly the same energy, can halve or double a heavy mass.", "Values are capped at 50 mₑ. A heavier mass is only rough, and the interpolation's noise can make it far too light.", "In reality an actinide's 5f bands are much changed by spin–orbit coupling and by correlation, which are left out, so the figures for any edge that is made of them are only a rough guide.", "Coordinates of k are in the reciprocal axes of the conventional cell.", "The remaining notes are on the crystal's structure and ground state.", "A partly filled 5f shell has several states in r²SCAN, and a calculation can end in one that is up to 0.1 eV per atom above the lowest, with another gap and another ranking of the magnetic orders.", "The ground state's moments on neptunium are the spins alone, without the orbital moments that spin–orbit coupling brings. The real moments on neptunium, and their order, may be quite different, or they may vanish.", "r²SCAN puts the filled 5f levels of neptunium too high and the empty ones too low, so the real gap may be much wider than r²SCAN's, as it was by 1.5 to 2 eV in our tests of three dioxides.", "With spin–orbit coupling a gap in r²SCAN is usually too narrow, so it needn't be nearer the real one than the gap without.", "r²SCAN can choose the wrong magnetic order, or give one to a crystal that really has none."], "caution": "Some of these results are doubtful; see the notes after them.", "structure": {"cell": {"a": 12.68, "b": 10.819, "c": 8.328, "beta": 126.7}, "sites": [["Np", "4e", 0, 0.2152, 0.25], ["Np", "8f", 0.2061, 0.4276, 0.8313], ["F", "4c", 0.25, 0.25, 0], ["F", "4e", 0, 0.601, 0.25], ["F", "8f", 0.1068, 0.2943, 0.5726], ["F", "8f", 0.1202, 0.0557, 0.454], ["F", "8f", 0.1218, 0.3777, 0.2898], ["F", "8f", 0.1218, 0.1511, 0.1479], ["F", "8f", 0.2103, 0.4692, 0.106]], "relaxed_in": "r²SCAN", "starting_structure": "a calculated one from the Materials Project"}, "values": {"electron_mass_mₑ": 25, "electron_masses_by_direction_mₑ": {"at 17° from the normal to the ab plane": 15, "along b": 25, "at 17° from a": "over 50"}, "electron_density_of_states_mass_mₑ": 17, "effective_density_of_conduction_states_at_300_K_per_cm3": 1.7e+21, "conduction_bottom_at": "near k = (0.35, 0, −0.17)", "distance_to_the_next_conduction_band_of_its_spin_eV": 0.0, "hole_mass_mₑ": "over 50", "hole_masses_by_direction_mₑ": {"along b": "over 50", "at 22° from the normal to the ab plane": "over 50", "along [10−1]": "over 50"}, "hole_density_of_states_mass_mₑ": 20, "effective_density_of_valence_states_at_300_K_per_cm3": 2.3e+21, "valence_top_at": "zone-boundary point k = (1, 0, −0.5)", "distance_to_the_next_valence_band_of_its_spin_eV": 0.02}, "ground_state": {"method": "r²SCAN", "program": "dft", "energy_above_hull_meV_per_atom": 0, "magnetic_order": "antiferromagnetic"}, "notes_on_the_results": {"notes": ["Electrons, whose edge lies at a point near k = (0.35, 0, −0.17): 14.9 mₑ at 17° from the normal to the ab plane, 25.1 along b and 72 at 17° from a, with a harmonic mean of 24.8. Their density-of-states mass, with all bands and valleys, is 16.9 mₑ. At the edge's own wavevector, the next band of its spin lies 0.04 eV higher. Among the states within 0.1 eV of the edge, that vertical distance falls to zero.", "Holes, whose edge lies at the zone-boundary point k = (1, 0, −0.5): 52 mₑ along b, 53 at 22° from the normal to the ab plane and 150 along [10−1], with a harmonic mean of 67. Their density-of-states mass, with all bands and valleys, is 20.4 mₑ. At the edge's own wavevector, the next band of its spin lies 0.05 eV lower. Among the states within 0.1 eV of the edge, that vertical distance falls to about 0.02 eV.", "The gap of these bands, 1.55 eV, is well under HSE06's, 3.88, so their edges may be other states than the real ones, or have other shapes."], "on_the_method": {"known_error": "We have no test on magnets or on bands as narrow as its electrons' and holes', whose masses depend strongly on the functional, and whose real carriers often hop as small polarons."}}, "run_times": {"this_property": ["r²SCAN single point with band energies, 5 runs (30 atoms, 100 k-points, spin-polarised): from 6.5 min (bands at 1 k-point) to 19 min (bands at 320 k-points) on 16 vCPUs (AMD EPYC), summing to 57 min.", "BoltzTraP2, band interpolation and Boltzmann transport (30 atoms, 36 bands, 139 irreducible k-points): 10 s on 4 vCPUs (AMD EPYC).", "Together these used 15 vCPU-hours."]}}